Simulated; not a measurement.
{"formula": "Au4Ga3Sb3", "space_group": "P3m1", "property": "Bader charges", "method": {"name": "r²SCAN, with Bader's analysis of the density", "program": "our DFT code", "known_error": "In our tests on over 100 crystals, our DFT code's and VASP's mean charges of an element differed by 0.01 e in the median, and by about 0.3 e at most, in perchlorates, where our DFT code's match a calculation with all the electrons."}, "notes": ["Sites are numbered by element in the order of the structure's list, and are given only where an element's atoms differ by 0.05 e or more.", "A Bader charge is not an oxidation state: in a salt it's usually smaller, and in an alloy it also counts how the atoms share the space.", "Our own script averages the atoms' charges, and gives any maximum of the density on a bond between two like atoms of a non-metal or metalloid to those atoms.", "Electrons between the atoms, as in an electride, count as an atom's unless the density has a maximum there.", "The values leave out spin–orbit coupling."], "structure": {"cell": {"a": 4.406, "c": 13.159}, "sites": [["Au", "1a", 0, 0, 0], ["Au", "1a", 0, 0, 0.228], ["Au", "1b", "1/3", "2/3", 0.486], ["Au", "1b", "1/3", "2/3", 0.7094], ["Ga", "1a", 0, 0, 0.4243], ["Ga", "1a", 0, 0, 0.7761], ["Ga", "1b", "1/3", "2/3", 0.2895], ["Sb", "1b", "1/3", "2/3", 0.9177], ["Sb", "1c", "2/3", "1/3", 0.1247], ["Sb", "1c", "2/3", "1/3", 0.5913]], "relaxed_in": "r²SCAN", "starting_structure": "a calculated one, made by putting other elements into a structure from the Materials Project or the Crystallography Open Database and relaxing it with the learned potential PET-OMat"}, "values": {"mean_charges_e": {"Au": -0.75, "Ga": 0.59, "Sb": 0.4}, "charges_of_unlike_sites_e": {"Au1": -0.6, "Au2": -0.85, "Au3": -0.84, "Au4": -0.7, "Ga1": 0.62, "Ga2": 0.53, "Ga3": 0.62}, "mean_basin_volumes_Å3": {"Au": 23.9, "Ga": 17.0, "Sb": 24.9}}, "ground_state": {"method": "r²SCAN", "program": "our DFT code", "energy_above_hull_meV_per_atom": 84, "magnetic_order": "none"}, "run_times": {"this_property": ["Our DFT code, r²SCAN single point with Bader charges (10 atoms, 484 k-points): 50 s on 4 vCPUs (AMD EPYC)."]}}